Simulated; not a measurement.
{"formula": "TbScO3", "space_group": "Pnma", "property": "band gap", "method": {"name": "HSE06, without phonons or spin–orbit coupling", "program": "our DFT code"}, "notes": ["Real 4f levels can lie within the gap, and absorb light below it.", "The remaining notes are on the crystal's structure and ground state.", "Tb is calculated as trivalent, with its 4f electrons held in the core, so their moment and levels are left out. Its PAW file is pslibrary's, regenerated with an added f projector that was set by agreement with VASP."], "caution": "The crystal's structure or ground state is in some doubt; see the notes after the results.", "structure": {"cell": {"a": 5.726, "b": 7.915, "c": 5.434}, "sites": [["Tb", "4c", 0.063, 0.25, 0.4802], ["Sc", "4a", 0, 0, 0], ["O", "4c", 0.4464, 0.25, 0.627], ["O", "8d", 0.1945, 0.5664, 0.6919]], "relaxed_in": "r²SCAN", "starting_structure": "a measured one from the Crystallography Open Database"}, "values": {"band_gap_eV": 6.34, "gap_type": "direct", "valence_top_at": "Γ", "conduction_bottom_at": "Γ", "least_direct_gap_eV": 6.34}, "measured": ["The measured optical gap is 5.61 eV, extrapolated as a direct edge, at an unstated temperature, by spectroscopic ellipsometry, on a film, taken here to be of the form with space group Pnma (Christen et al., Applied Physics Letters, 2006). The calculation holds the 4f electrons of Tb in the core, and so leaves out their levels, which may set a measured gap.", "A measured optical gap includes the effect of vibrations, which usually narrow it, by as much as 1 eV in the widest gaps. The exciton's binding lowers it too, and only some calculations include that. It can lie above a calculated one where the gap is indirect or forbidden, or where it is read from a Tauc plot, which depends on the kind of transition that is assumed."], "ground_state": {"method": "r²SCAN", "program": "our DFT code", "energy_above_hull_meV_per_atom": 4, "band_gap_eV": 5.07, "magnetic_order_without_4f_moments": "none"}, "notes_on_the_results": {"notes": ["The remaining notes are on the crystal's structure and ground state.", "Only estimates put some other structures of this formula higher, so one may still be lower. They rest partly on a stored DFT result in VASP's r²SCAN, shifted by a fit to the scale of our DFT code's r²SCAN, and partly on a structure that a learned potential relaxed, and DFT didn't.", "Tb's filled 4f level can really lie above the anions' bands, and narrow the gap greatly. Tb₂O₃'s measured optical gap is 3.8 eV (quoted by Gillen et al., arXiv:1208.0503), while in our test HSE06 gave 5.1 with Tb's 4f shell frozen."], "on_the_method": {"known_error": "In our tests on 19 crystals other than halides to which it gave over 6 eV, HSE06 missed the measured gap, mostly an edge of absorption, by 0.65 eV on average, and was usually too narrow."}}, "run_times": {"this_property": ["Our DFT code, HSE06 single point with band energies (20 atoms, 24 k-points, bands at 4 k-points): 96 s on 16 vCPUs (AMD EPYC)."]}}